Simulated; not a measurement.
{"formula": "Cd2BeO3", "space_group": "Cmc2_1", "property": "infrared spectrum", "method": {"name": "r²SCAN, from the harmonic vibrations at Γ and the Born charges", "program": "dft", "known_error": "In our tests of r²SCAN on 200 measured infrared and Raman lines of 41 crystals, half of the frequencies were within 1.6% and nine in ten within 7%, soft ones worst, but no intensity was compared with a measurement."}, "notes": ["By symmetry, the optical modes are 8A2, seen in Raman spectra alone; and 9A1 + 7B1 + 9B2, seen in both Raman and infrared spectra.", "Only a few kinds of bond are examined in naming a mode's motion, so it may also stretch others.", "The lines are at their harmonic, transverse frequencies. Stability away from Γ wasn't calculated. Intensities are areas, averaged over directions and for a mole of the formula as it's written. A relative one has the largest as 100, and is null where symmetry forbids the line. Brackets give the direction of the field that is absorbed. Only the main shares of the kinetic energy are given.", "The remaining notes are on the crystal's structure and ground state.", "The gap of an oxide of Zn, Cd, In or tetravalent Sn in r²SCAN is often half the real one."], "structure": {"cell": {"a": 10.066, "b": 5.78, "c": 4.972}, "sites": [["Cd", "8b", 0.1554, 0.186, 0], ["Be", "4a", 0, 0.3484, 0.4795], ["O", "4a", 0, 0.4127, 0.1562], ["O", "8b", 0.1367, 0.1936, 0.5453]], "relaxed_in": "r²SCAN", "starting_structure": "a calculated one from the Alexandria database"}, "values": {"infrared_active_lines": 25, "strongest_line_cm-1": 640, "its_intensity_km_per_mol": 911, "total_intensity_km_per_mol": 4067, "highest_polar_longitudinal_frequency_cm-1": 823, "lines": [{"frequency_cm-1": 77, "symmetry": "A2", "relative_intensity": null, "raman_active": true, "kinetic_energy": "Cd 91%"}, {"frequency_cm-1": 90, "symmetry": "A1 (∥ c)", "relative_intensity": 0, "raman_active": true, "kinetic_energy": "Cd 87%"}, {"frequency_cm-1": 103, "symmetry": "B1 (∥ a)", "relative_intensity": 0, "raman_active": true, "kinetic_energy": "Cd 97%"}, {"frequency_cm-1": 112, "symmetry": "A2", "relative_intensity": null, "raman_active": true, "kinetic_energy": "Cd 96%"}, {"frequency_cm-1": 121, "symmetry": "B2 (∥ b)", "relative_intensity": 0, "raman_active": true, "kinetic_energy": "Cd 92%"}, {"frequency_cm-1": 124, "symmetry": "A2", "relative_intensity": null, "raman_active": true, "kinetic_energy": "Cd 96%"}, {"frequency_cm-1": 138, "symmetry": "B2 (∥ b)", "relative_intensity": 0, "raman_active": true, "kinetic_energy": "Cd 96%"}, {"frequency_cm-1": 145, "symmetry": "A1 (∥ c)", "relative_intensity": 1, "raman_active": true, "kinetic_energy": "Cd 94%"}, {"frequency_cm-1": 152, "symmetry": "B1 (∥ a)", "relative_intensity": 0, "raman_active": true, "kinetic_energy": "Cd 98%"}, {"frequency_cm-1": 218, "symmetry": "A1 (∥ c)", "relative_intensity": 57, "raman_active": true, "kinetic_energy": "O 68%, Cd 22%"}, {"frequency_cm-1": 292, "symmetry": "B1 (∥ a)", "relative_intensity": 45, "raman_active": true, "kinetic_energy": "O 68%, Cd 19%"}, {"frequency_cm-1": 292, "symmetry": "B2 (∥ b)", "relative_intensity": 41, "raman_active": true, "kinetic_energy": "O 65%, Cd 21%"}, {"frequency_cm-1": 306, "symmetry": "A2", "relative_intensity": null, "raman_active": true, "kinetic_energy": "O 90%"}, {"frequency_cm-1": 334, "symmetry": "B1 (∥ a)", "relative_intensity": 2, "raman_active": true, "kinetic_energy": "O 97%"}, {"frequency_cm-1": 355, "symmetry": "A1 (∥ c)", "relative_intensity": 0, "raman_active": true, "kinetic_energy": "O 82%"}, {"frequency_cm-1": 368, "symmetry": "B2 (∥ b)", "relative_intensity": 3, "raman_active": true, "kinetic_energy": "O 93%"}, {"frequency_cm-1": 372, "symmetry": "A2", "relative_intensity": null, "raman_active": true, "kinetic_energy": "O 87%"}, {"frequency_cm-1": 403, "symmetry": "B1 (∥ a)", "relative_intensity": 9, "raman_active": true, "kinetic_energy": "O 98%"}, {"frequency_cm-1": 419, "symmetry": "A1 (∥ c)", "relative_intensity": 5, "raman_active": true, "kinetic_energy": "O 87%"}, {"frequency_cm-1": 440, "symmetry": "A2", "relative_intensity": null, "raman_active": true, "kinetic_energy": "O 96%"}, {"frequency_cm-1": 449, "symmetry": "B2 (∥ b)", "relative_intensity": 5, "raman_active": true, "kinetic_energy": "O 93%"}, {"frequency_cm-1": 457, "symmetry": "A2", "relative_intensity": null, "raman_active": true, "kinetic_energy": "O 93%"}, {"frequency_cm-1": 525, "symmetry": "A1 (∥ c)", "relative_intensity": 11, "raman_active": true, "kinetic_energy": "O 86%"}, {"frequency_cm-1": 535, "symmetry": "B1 (∥ a)", "relative_intensity": 0, "raman_active": true, "kinetic_energy": "O 98%"}, {"frequency_cm-1": 543, "symmetry": "A1 (∥ c)", "relative_intensity": 7, "raman_active": true, "kinetic_energy": "O 85%"}, {"frequency_cm-1": 544, "symmetry": "B2 (∥ b)", "relative_intensity": 0, "raman_active": true, "kinetic_energy": "O 98%"}, {"frequency_cm-1": 605, "symmetry": "B2 (∥ b)", "relative_intensity": 41, "raman_active": true, "kinetic_energy": "O 63%, Be 37%", "motion": "stretches Be–O"}, {"frequency_cm-1": 631, "symmetry": "A2", "relative_intensity": null, "raman_active": true, "kinetic_energy": "Be 84%, O 16%", "motion": "stretches Be–O"}, {"frequency_cm-1": 640, "symmetry": "B1 (∥ a)", "relative_intensity": 100, "raman_active": true, "kinetic_energy": "Be 83%, O 17%", "motion": "stretches Be–O"}, {"frequency_cm-1": 691, "symmetry": "A1 (∥ c)", "relative_intensity": 10, "raman_active": true, "kinetic_energy": "Be 79%, O 20%", "motion": "stretches Be–O"}, {"frequency_cm-1": 695, "symmetry": "B2 (∥ b)", "relative_intensity": 5, "raman_active": true, "kinetic_energy": "Be 70%, O 30%", "motion": "stretches Be–O"}, {"frequency_cm-1": 726, "symmetry": "A1 (∥ c)", "relative_intensity": 54, "raman_active": true, "kinetic_energy": "Be 64%, O 36%", "motion": "stretches Be–O"}, {"frequency_cm-1": 757, "symmetry": "B2 (∥ b)", "relative_intensity": 48, "raman_active": true, "kinetic_energy": "Be 68%, O 32%", "motion": "stretches Be–O"}]}, "ground_state": {"method": "r²SCAN", "program": "dft", "energy_above_hull_meV_per_atom": 82, "magnetic_order": "none"}, "notes_on_the_results": {"notes": ["The Born charges, as means over directions and each element's atoms, are 2.30 for Cd, 1.90 for Be and −2.17 for O."]}, "run_times": {"this_property": ["r²SCAN DFPT Γ-point phonons, permittivity and Born charges with their ground state (12 atoms, 160 k-points, further k-points of its own for the field's response): 1.7 min on 16 vCPUs (AMD EPYC)."]}}